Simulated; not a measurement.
{"formula": "Mg2Rh3Sb2", "space_group": "R3m", "property": "electric field gradients and quadrupole couplings", "method": {"name": "r²SCAN", "program": "dft", "known_error": "In our tests on 74 crystals, 83 quadrupole couplings of various elements lay typically 10% from the measured ones, and within 25% four times in five, though small ones can be far off."}, "notes": ["The gradients are for atoms at rest. Vzz is the tensor's principal value of largest size. A coupling is the size of eQVzz/h, for the isotope's tabulated quadrupole moment Q (Stone, IAEA, INDC(NDS)-0833, 2021). A site's number counts its element's sites in the structure's order.", "Spin–orbit coupling is left out, which can move the gradients at and beside Sb. In our tests it moved some heavy elements' by next to nothing, and Bi's in Bi₂Se₃ by over half."], "values": {"sites": {"Mg1": {"Vzz_1e21_V_per_m2": -1.59, "asymmetry": 0.0, "isotope": "25Mg", "quadrupole_coupling_size_MHz": 7.66, "highest_NQR_line_MHz": 2.3}, "Mg2": {"Vzz_1e21_V_per_m2": 1.56, "asymmetry": 0.0, "isotope": "25Mg", "quadrupole_coupling_size_MHz": 7.49, "highest_NQR_line_MHz": 2.25}, "Rh1": {"Vzz_1e21_V_per_m2": 4.9, "asymmetry": 0.0}, "Rh2": {"Vzz_1e21_V_per_m2": -4.97, "asymmetry": 0.0}, "Rh3": {"Vzz_1e21_V_per_m2": 1.28, "asymmetry": 0.0}, "Sb1": {"Vzz_1e21_V_per_m2": 7.86, "asymmetry": 0.0, "Vzz_axis": "along c (towards a neighbouring Rh)", "isotope": "121Sb", "quadrupole_coupling_size_MHz": 103, "highest_NQR_line_MHz": 31.0}, "Sb2": {"Vzz_1e21_V_per_m2": -5.32, "asymmetry": 0.0, "Vzz_axis": "along c (towards a neighbouring Rh)", "isotope": "121Sb", "quadrupole_coupling_size_MHz": 69.9, "highest_NQR_line_MHz": 21.0}}}, "structure": {"cell": {"a": 4.418, "c": 21.515}, "sites": [["Mg", "3a", 0, 0, 0], ["Mg", "3a", 0, 0, 0.4872], ["Rh", "3a", 0, 0, 0.1246], ["Rh", "3a", 0, 0, 0.6145], ["Rh", "3a", 0, 0, 0.8711], ["Sb", "3a", 0, 0, 0.2481], ["Sb", "3a", 0, 0, 0.7419]], "relaxed_in": "r²SCAN", "starting_structure": "a guess, made by putting other elements into another crystal's structure, and relaxing or resizing it with learned potentials"}, "ground_state": {"method": "r²SCAN", "program": "dft", "energy_above_hull_meV_per_atom": 0, "magnetic_order": "none"}, "notes_on_the_results": {"notes": ["By Löwdin's projections, Sb1's p orbital along the axis of Vzz holds 1.16 electrons, and the two across it 1.22 each on average; Sb2's p orbital along the axis of Vzz holds 1.31 electrons, and the two across it 1.28 each on average. These counts move charge from anions to cations, so they compare only between sites with like neighbours, and to about 0.03 electron. In our tests an imbalance of under 0.2 electron followed the gradient poorly.", "At Mg1, Mg2, Rh1, Rh2 and Rh3, a coarser mesh of k-points may change the gradient by up to a quarter, or by 0.04 × 10²¹ V/m² where it is small."]}, "run_times": {"this_property": ["r²SCAN single point with electric field gradients (7 atoms, 4,000 k-points): 20 s on 16 vCPUs (AMD EPYC).", "r²SCAN single point with electric field gradients (7 atoms, 1,728 k-points): 33 s on 4 vCPUs (AMD EPYC).", "r²SCAN single point (7 atoms, 864 k-points): 27 s on 4 vCPUs (AMD EPYC).", "Together these used 9.3 vCPU-minutes."]}}